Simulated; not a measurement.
{"formula": "Mg3ZrCu4", "space_group": "R-3m", "property": "relaxed structure and formation energy", "method": {"name": "r²SCAN", "program": "dft", "known_error": "On alloys and other crystals with few anions or none in our tests, it missed measured formation enthalpies by 0.05 eV per atom and volumes by 1.5% on average. Its competing phases and elements may have used any of our builds. Put on one zero, their energies agreed within 0.13 meV per atom in nine of ten, but about one magnetic run in fifty ended in another state."}, "notes": ["A learned potential took the relaxation's first steps, and DFT finished it. No distortion of lower symmetry was looked for, except any that an order of spins or orbitals brings, so the crystal may be unstable against one.", "The hull is built from a list of measured and predicted phases of these elements, in the same method. Most of those were relaxed by a learned potential and then loosely by DFT, which in a few left the potential's cell as it was.", "In our tests the cohesive energies of 22 transition metals missed by 0.4 eV per atom on average, and a compound carries its elements' errors in proportion.", "The states at the Fermi level are averaged over about 0.1 eV.", "A label such as Mg1 counts that element's sites, in the structure's order.", "The formation energy is relative to hcp Mg, ω-Zr (lower in r²SCAN than its usual form) and fcc Cu.", "Our list of phases has no other structure of this formula, so none was compared."], "values": {"formation_energy_eV_per_atom": -0.081, "energy_above_hull_meV_per_atom": 65, "cohesive_energy_eV_per_atom": 3.38, "band_gap_eV": 0.0, "states_at_fermi_level_per_eV_per_atom": 0.4, "unenhanced_sommerfeld_coefficient_mJ_per_K2_per_mol_of_atoms": 0.95, "density_g_per_cm3": 5.51, "volume_Å3_per_atom": 15.75, "magnetic_order": "none", "dimensions_of_bonding": 3, "is_polar": false, "nearest_neighbours_Å": {"Mg–Cu": 2.7, "Zr–Cu": 2.71}, "neighbours": {"Mg1": "8 Cu at 2.74 Å and 6 Mg at 3.13 Å", "Mg2": "8 Cu (3 at 2.70, 4 at 2.74 and 1 at 2.81 Å), 3 Mg at 3.13 Å and 3 Zr at 3.19 Å", "Zr": "8 Cu (2 at 2.71 and 6 at 2.73 Å) and 6 Mg at 3.19 Å", "Cu1": "3 Zr at 2.73 Å, 5 Mg (4 at 2.74 and 1 at 2.81 Å) and 6 Cu (3 at 3.13 and 3 at 3.17 Å)", "Cu2": "7 Mg (3 at 2.70 and 4 at 2.74 Å), 1 Zr at 2.71 Å and 6 Cu (3 at 3.13 and 3 at 3.20 Å)"}, "lowest_mixture_of_other_formulas": [{"formula": "MgZrCu2", "space_group": "Fm-3m", "share_of_atoms": 0.5, "formation_energy_eV_per_atom": -0.182, "structure_is_by_analogy": true}, {"formula": "MgCu2", "space_group": "Fd-3m", "share_of_atoms": 0.25, "formation_energy_eV_per_atom": -0.126, "structure_is_from": "the Materials Project"}, {"formula": "Mg2Cu", "space_group": "Fddd", "share_of_atoms": 0.25, "formation_energy_eV_per_atom": -0.095, "structure_is_from": "the Materials Project"}], "energy_above_that_mixture_meV_per_atom": 65}, "structure": {"cell": {"a": 4.454, "c": 22.002}, "sites": [["Mg", "3a", 0, 0, 0], ["Mg", "6c", 0, 0, 0.2521], ["Zr", "3b", 0, 0, 0.5], ["Cu", "6c", 0, 0, 0.1244], ["Cu", "6c", 0, 0, 0.3766]], "relaxed_in": "r²SCAN", "before_relaxation": {"source": "a calculated one from the Alexandria database", "space_group": "R-3m", "cell": {"a": 4.499, "c": 22.139}, "sites": [["Mg", "3a", 0, 0, 0], ["Mg", "6c", 0, 0, 0.2514], ["Zr", "3b", 0, 0, 0.5], ["Cu", "6c", 0, 0, 0.1241], ["Cu", "6c", 0, 0, 0.3765]]}}, "notes_on_the_results": {"notes": ["No lower state came from starting with parallel or opposed spins."]}, "run_times": {"relaxation_and_ground_state": ["The learned potential PET-MAD, first guess at the structure, which DFT may not use (8 atoms): 8 s on 4 vCPUs (AMD EPYC).", "r²SCAN single point, 7 runs: from 7 s (8 atoms, 256 k-points, light settings) to 20 s (16 atoms, 128 k-points, spin-polarised, light settings) on 4 vCPUs (AMD EPYC), summing to 87 s.", "r²SCAN single point, 2 runs (16 atoms, 128 k-points, spin-polarised, light settings): 15 s each on 16 vCPUs (AMD EPYC).", "r²SCAN relaxation (8 atoms, 338 k-points, 5 steps): 16 s on 4 vCPUs (AMD EPYC).", "r²SCAN relaxation (8 atoms, 864 k-points, 4 steps): 10 s on 16 vCPUs (AMD EPYC).", "r²SCAN single point with band energies (8 atoms, 392 k-points, bands at 180 k-points): 19 s on 4 vCPUs (AMD EPYC).", "Together these used 19 vCPU-minutes."]}}